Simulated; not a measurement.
{"material": "amorphous SiO₂/largely crystalline HfO₂ with an oxide layer of 75% Pm and 25% Mg", "family": "dipole layers between amorphous silica and largely crystalline hafnia", "design": {"dopant": "Pm", "codopant": "Mg", "share": 25}, "added_cations_1e14_per_cm2": {"Mg": 1.81, "Pm": 5.44}, "method": "Learned potentials made this structure. NEP89 quenched the two films, and PET-MAD relaxed them, and then, with every mass set to 25 u, melted the middle of the stack at 5000 K, held it at 3200 K for 4.5 ps, cooled it to 1400 K in 9 ps and then to 100 K, and relaxed it. r²SCAN in our DFT code at 500 eV (PAW, Γ point, dipole correction) then relaxed it for up to 12 steps, towards 0.12 eV/Å. Atoms tagged 0 stayed where the potentials put them, and those tagged 2 moved as one body. The undoped stacks' and crystalline oxides' values were calculated beforehand in our DFT code, with the same PAW files. A threshold shift is the vacuum step of a blank, which is the same stack with a layer of HfO₂, less this stack's. The learned potential is poor for open 4f shells, so it melted La in place of Pm, and only the DFT relaxation tells the two apart. There Pm is trivalent, with its 4f electrons held in the core, so their levels are left out of the gap.", "check_against_measurements": "This method missed its check: for six elements, differences between mean shifts were 0.32 V off, where 0.25 was allowed and predicting no change gives 0.44. That supports a large change's direction, and not its size. The other quantities are unchecked. No measured shift was compared for Pm.", "limits": "There is no silicon channel, gate metal or fixed charge, and the layer was put at the interface by hand. The potentials have no explicit long-range electrostatics. PET-MAD's energies favour large dipoles more than r²SCAN's do, so it probably exaggerates differences between layers. The slab's free faces can set its gap. The melt's height is fixed by an assumed volume for each oxide, which the added thickness mostly repeats.", "note": "This is one small glass. Its step scatters from glass to glass by 0.6 to 1.2 V, depending on the layer, so only the mean of many is a prediction. A state's shares are as our DFT code divides it among the atoms, and another division would give other shares.", "caution": "Some of these results are doubtful; see the notes after them.", "zero_of_the_shifts": "The blank only adds HfO₂ to HfO₂, which should shift nothing, yet its vacuum step lies 0.26 ± 0.05 V from that of the stack with no layer, for an unknown cause. So the zero of these shifts is unsure by about that much, and those from the blank were mostly more negative than the measured ones.", "threshold_shift_of_all_cells_V": {"mean": -0.619, "standard_error": 0.078, "cells": 128, "mean_from_the_stack_with_no_layer": -0.355}, "r2SCAN": {"vacuum_step_hafnia_less_silica_eV": -1.683, "slab_gap_eV": 3.748, "highest_filled_state_shares": {"O": 0.95, "Si": 0.04, "Hf": 0.0, "Pm": 0.0, "Mg": 0.01}, "lowest_empty_state_shares": {"O": 0.39, "Si": 0.0, "Hf": 0.58, "Pm": 0.03, "Mg": 0.0}, "threshold_shift_V": 0.039, "largest_force_left_eV_per_angstrom": 0.101, "dopants": {"Mg": {"effective_coordination_number": 3.82, "oxygen_bond_angstrom": 1.953, "share_of_its_oxygens_on_Si": 0.71, "share_of_its_oxygens_on_Hf": 0.14}, "Pm": {"effective_coordination_number": 5.68, "oxygen_bond_angstrom": 2.376, "share_of_its_oxygens_on_Si": 0.31, "share_of_its_oxygens_on_Hf": 0.75}}, "Si_O_Si_bridges": 41, "oxygens_on_one_Si": 14, "O_O_bonds": 0}, "structure_from_the_learned_potentials": {"cell_angstrom": [10.5, 10.5, 29.0], "elements": "O Si Si O O Si Si O O Si O O Si O O O O O Si O O O O O O O O O Si O O Si O O O Si Si O O O Si O O O Si O O Si O O Si Si Si O Si O O O O Si O O Si Si Si O Si Si O O O O O O Hf O Hf Hf O O O O Hf Hf O Hf O O O O O O Hf Hf O O Hf Hf O O Hf O O Hf Hf O O O O Hf Hf O O Hf O O Hf O O O O O Hf O O Hf O Hf O Hf O O O O Hf O O O Hf O O O O Hf Pm Pm O Pm O Mg O Mg Pm O Pm O O O O O O O Pm", "tags": "0111010000010110100011110101010100000000111101111010001110010101110110011122112221212211122212112211221222211112112111221212121112222212112211211111111111111111111", "positions_angstrom": [[0.079, 10.281, 7.746], [8.097, 2.984, 11.712], [6.951, 5.594, 12.828], [1.297, 3.667, 9.9], [1.404, 2.57, 7.542], [6.825, 3.476, 9.131], [5.028, 10.358, 7.11], [2.867, 2.865, 5.432], [10.083, 4.404, 7.765], [9.795, 4.608, 6.154], [2.537, 8.238, 8.514], [8.097, 3.04, 10.07], [1.362, 2.436, 5.92], [7.825, 6.751, 13.523], [5.536, 10.437, 13.618], [9.0, 10.304, 5.586], [6.046, 7.671, 9.407], [5.268, 10.115, 8.689], [1.043, 3.939, 8.342], [8.203, 4.44, 5.803], [8.101, 9.432, 9.278], [6.106, 6.172, 11.553], [4.139, 3.285, 11.863], [0.474, 8.918, 10.245], [4.459, 1.349, 6.806], [0.437, 1.54, 14.606], [0.972, 0.906, 5.53], [3.933, 8.781, 12.198], [0.024, 10.211, 6.108], [4.401, 0.847, 11.393], [4.045, 9.175, 6.577], [5.241, 2.271, 11.307], [6.815, 3.069, 7.586], [0.403, 8.743, 5.587], [2.076, 5.134, 7.947], [9.358, 0.05, 8.798], [3.682, 5.298, 8.169], [0.218, 3.483, 5.393], [10.279, 6.094, 5.704], [7.656, 1.917, 5.467], [5.751, 6.187, 9.988], [2.923, 0.925, 13.922], [8.071, 4.527, 12.244], [1.038, 0.077, 12.35], [0.621, 7.326, 6.327], [4.188, 5.586, 9.726], [5.934, 4.835, 13.822], [5.012, 9.987, 12.146], [6.246, 9.634, 11.139], [2.228, 7.192, 6.116], [1.36, 8.1, 15.173], [4.264, 2.882, 6.278], [7.805, 0.562, 6.332], [8.265, 0.832, 7.877], [10.31, 9.927, 11.338], [4.57, 7.555, 14.455], [6.666, 5.087, 9.221], [6.435, 10.212, 6.327], [4.238, 3.925, 7.535], [3.545, 7.536, 13.212], [4.31, 6.599, 7.415], [1.293, 6.527, 10.227], [3.308, 7.849, 7.125], [1.422, 0.406, 13.93], [1.127, 7.737, 9.257], [9.946, 0.641, 10.21], [7.058, 3.302, 6.015], [6.474, 9.249, 9.564], [3.456, 6.088, 12.558], [5.545, 3.432, 5.398], [0.199, 7.421, 7.911], [9.247, 2.286, 12.57], [9.378, 7.101, 20.054], [3.963, 0.306, 19.851], [4.09, 3.681, 22.081], [0.208, 3.684, 23.555], [6.487, 8.594, 19.599], [5.153, 5.431, 19.324], [5.506, 5.436, 21.598], [2.976, 5.431, 21.793], [2.65, 0.18, 23.604], [6.493, 1.783, 15.302], [6.754, 1.93, 23.181], [0.953, 6.144, 17.364], [8.227, 5.431, 21.793], [6.755, 8.93, 23.182], [1.544, 4.808, 15.818], [9.417, 3.809, 19.976], [9.171, 9.61, 12.378], [7.899, 7.18, 23.605], [5.459, 3.684, 23.553], [5.503, 1.934, 21.596], [10.282, 8.779, 19.482], [1.505, 8.929, 23.183], [10.46, 7.326, 15.475], [8.588, 4.811, 15.264], [1.505, 5.43, 23.184], [4.091, 7.181, 22.082], [1.926, 2.061, 17.219], [1.753, 4.639, 18.39], [1.504, 1.93, 23.181], [0.209, 0.184, 23.555], [6.815, 4.327, 18.663], [9.342, 3.681, 22.081], [9.341, 7.183, 22.082], [0.208, 7.186, 23.557], [0.254, 1.935, 21.598], [5.51, 8.598, 17.955], [9.85, 2.024, 17.922], [8.402, 6.814, 15.411], [8.482, 5.395, 19.262], [2.977, 8.93, 21.793], [3.985, 3.283, 15.115], [2.985, 3.762, 16.839], [7.9, 0.18, 23.604], [9.473, 5.923, 17.604], [5.665, 8.339, 15.89], [1.262, 7.54, 18.858], [2.649, 7.178, 23.606], [2.976, 1.933, 21.792], [4.628, 2.191, 17.398], [8.226, 8.932, 21.793], [4.609, 1.203, 15.269], [2.651, 3.68, 23.607], [1.107, 9.755, 15.103], [9.34, 0.182, 22.08], [8.319, 9.022, 18.65], [5.068, 1.832, 19.31], [4.281, 3.647, 19.934], [4.09, 0.182, 22.08], [5.458, 0.185, 23.554], [0.256, 5.436, 21.599], [8.227, 1.932, 21.791], [5.458, 7.184, 23.557], [0.402, 0.85, 16.641], [0.255, 8.934, 21.597], [4.34, 9.976, 16.196], [6.674, 0.652, 19.138], [6.755, 5.43, 23.183], [5.505, 8.934, 21.598], [4.314, 7.251, 19.9], [6.653, 6.559, 16.342], [7.901, 3.68, 23.606], [8.463, 0.56, 18.343], [6.386, 4.103, 16.103], [3.141, 8.966, 18.372], [0.807, 9.981, 18.045], [7.975, 0.296, 14.051], [1.646, 3.947, 12.621], [4.017, 4.423, 13.452], [6.668, 2.207, 12.105], [2.28, 5.31, 11.187], [0.911, 2.733, 19.458], [6.86, 6.693, 19.592], [10.43, 3.949, 14.095], [2.252, 7.654, 16.444], [9.617, 0.221, 19.985], [2.012, 7.845, 13.738], [5.563, 2.664, 9.776], [8.959, 0.255, 16.388], [7.447, 8.796, 15.26], [4.391, 5.098, 17.486], [2.042, 2.151, 11.368]]}, "structure_after_r2SCAN": {"cell_angstrom": [10.5, 10.5, 29.0], "elements": "O Si Si O O Si Si O O Si O O Si O O O O O Si O O O O O O O O O Si O O Si O O O Si Si O O O Si O O O Si O O Si O O Si Si Si O Si O O O O Si O O Si Si Si O Si Si O O O O O O Hf O Hf Hf O O O O Hf Hf O Hf O O O O O O Hf Hf O O Hf Hf O O Hf O O Hf Hf O O O O Hf Hf O O Hf O O Hf O O O O O Hf O O Hf O Hf O Hf O O O O Hf O O O Hf O O O O Hf Pm Pm O Pm O Mg O Mg Pm O Pm O O O O O O O Pm", "tags": "0111010000010110100011110101010100000000111101111010001110010101110110011122112221212211122212112211221222211112112111221212121112222212112211211111111111111111111", "positions_angstrom": [[0.079, 10.281, 7.746], [7.85, 2.837, 11.731], [6.854, 5.528, 12.746], [1.24, 3.65, 9.894], [1.404, 2.57, 7.542], [6.77, 3.428, 9.133], [5.028, 10.358, 7.11], [2.867, 2.865, 5.432], [10.083, 4.404, 7.765], [9.795, 4.608, 6.154], [2.537, 8.238, 8.514], [7.971, 2.866, 10.1], [1.362, 2.436, 5.92], [7.758, 6.652, 13.436], [5.366, 10.334, 13.477], [9.0, 10.304, 5.586], [6.096, 7.648, 9.331], [5.268, 10.115, 8.689], [1.043, 3.939, 8.342], [8.203, 4.44, 5.803], [8.105, 9.438, 9.284], [6.052, 6.186, 11.499], [3.864, 3.192, 11.698], [0.408, 8.935, 10.176], [4.459, 1.349, 6.806], [0.4, 1.536, 14.505], [0.972, 0.906, 5.53], [3.796, 8.68, 11.979], [0.024, 10.211, 6.108], [4.215, 0.755, 11.234], [4.045, 9.175, 6.577], [5.01, 2.207, 11.169], [6.815, 3.069, 7.586], [0.403, 8.743, 5.587], [2.076, 5.134, 7.947], [9.358, 0.05, 8.798], [3.682, 5.298, 8.169], [0.218, 3.483, 5.393], [10.279, 6.094, 5.704], [7.656, 1.917, 5.467], [5.767, 6.173, 9.925], [2.828, 0.866, 13.745], [7.943, 4.396, 12.209], [0.94, 0.068, 12.256], [0.621, 7.326, 6.327], [4.233, 5.578, 9.681], [5.758, 4.784, 13.665], [4.853, 9.908, 11.995], [6.178, 9.599, 11.097], [2.228, 7.192, 6.116], [1.164, 8.038, 14.942], [4.264, 2.882, 6.278], [7.805, 0.562, 6.332], [8.265, 0.832, 7.877], [10.219, 9.894, 11.295], [4.345, 7.447, 14.231], [6.715, 5.042, 9.244], [6.435, 10.212, 6.327], [4.238, 3.925, 7.535], [3.336, 7.449, 12.98], [4.31, 6.599, 7.415], [1.223, 6.546, 10.222], [3.308, 7.849, 7.125], [1.33, 0.373, 13.823], [1.113, 7.746, 9.241], [9.921, 0.663, 10.207], [7.058, 3.302, 6.015], [6.475, 9.226, 9.53], [3.205, 5.976, 12.392], [5.545, 3.432, 5.398], [0.199, 7.421, 7.911], [8.887, 2.062, 12.671], [8.906, 7.065, 19.648], [3.533, 0.162, 19.456], [3.618, 3.564, 21.653], [-0.264, 3.566, 23.127], [6.274, 8.58, 19.247], [4.731, 5.349, 18.942], [5.033, 5.319, 21.17], [2.504, 5.314, 21.365], [2.178, 0.062, 23.175], [6.38, 1.667, 15.235], [6.281, 1.813, 22.753], [0.667, 6.071, 17.06], [7.755, 5.314, 21.365], [6.282, 8.812, 22.753], [1.187, 4.642, 15.542], [8.974, 3.75, 19.552], [9.087, 9.546, 12.324], [7.427, 7.062, 23.177], [4.987, 3.567, 23.125], [5.03, 1.816, 21.168], [9.909, 8.694, 19.073], [1.033, 8.811, 22.754], [10.25, 7.299, 15.251], [8.276, 4.664, 15.153], [1.032, 5.312, 22.755], [3.619, 7.064, 21.654], [1.642, 2.01, 17.179], [1.454, 4.592, 18.107], [1.032, 1.813, 22.753], [-0.264, 0.066, 23.126], [6.434, 4.255, 18.271], [8.869, 3.564, 21.653], [8.868, 7.065, 21.653], [-0.264, 7.068, 23.129], [-0.218, 1.817, 21.169], [5.115, 8.42, 17.755], [9.533, 1.901, 17.648], [8.178, 6.691, 15.363], [8.043, 5.344, 18.872], [2.505, 8.813, 21.365], [3.8, 3.199, 14.87], [2.673, 3.652, 16.535], [7.428, 0.062, 23.176], [9.16, 5.94, 17.286], [5.386, 8.21, 15.698], [0.884, 7.422, 18.563], [2.177, 7.06, 23.178], [2.504, 1.815, 21.364], [4.343, 2.099, 17.066], [7.754, 8.814, 21.365], [4.474, 1.11, 15.105], [2.178, 3.563, 23.178], [0.987, 9.703, 14.951], [8.868, 0.064, 21.652], [7.978, 8.932, 18.122], [4.668, 1.67, 18.966], [3.864, 3.518, 19.516], [3.617, 0.064, 21.652], [4.986, 0.068, 23.126], [-0.217, 5.318, 21.17], [7.754, 1.815, 21.363], [4.986, 7.067, 23.128], [0.215, 0.76, 16.468], [-0.218, 8.817, 21.169], [4.11, 9.89, 16.003], [6.286, 0.469, 18.784], [6.283, 5.312, 22.754], [5.033, 8.817, 21.17], [3.686, 7.008, 19.509], [6.378, 6.444, 16.196], [7.428, 3.562, 23.177], [8.062, 0.49, 17.872], [6.058, 4.028, 15.849], [2.806, 8.753, 18.154], [0.625, 9.874, 17.828], [7.73, 0.092, 13.904], [1.279, 3.777, 12.551], [3.871, 4.369, 13.265], [6.369, 2.166, 12.07], [1.866, 5.16, 11.219], [0.508, 2.799, 19.124], [6.412, 6.63, 19.307], [10.065, 3.723, 13.988], [2.054, 7.526, 16.196], [9.107, 0.084, 19.569], [1.813, 7.83, 13.495], [5.442, 2.654, 9.689], [8.815, 0.146, 16.015], [7.177, 8.687, 15.129], [4.051, 5.016, 17.087], [1.876, 2.071, 11.322]]}, "notes_on_the_results": {"known_limit": "Where our DFT code holds a lanthanide's 4f shell in the core, it uses pslibrary's PAW files with an added f projector. That projector was set by agreement with VASP, so a repeat in VASP isn't wholly independent. "}, "run_times": ["melt and quench of 2 cells with the learned potential PET-MAD, 64 runs (163 atoms): 2,687 to 6,973 s each on 4 vCPUs (AMD EPYC, Intel Xeon).", "r²SCAN relaxation in our DFT code, 128 runs (163 atoms): 160 to 1,145 s each on 16 vCPUs (AMD EPYC, Intel Xeon).", "HSE06 single point in our DFT code, 4 runs (163 atoms): 549 to 961 s each on 16 vCPUs (AMD EPYC, Intel Xeon)."]}